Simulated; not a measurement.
{"formula": "V4O5F7", "space_group": "P1", "property": "orbital make-up of the electronic states", "method": {"name": "r²SCAN+U (U = 1 eV on V), with Löwdin's projections of the states", "program": "our DFT code", "known_error": "In our tests on eleven compounds of Cr to Ni, VASP's U, which acts on other orbitals than our DFT code's, gave the d states 1 to 9 points more of the valence edge, in one made the lowest empty state another band's, and moved the d states' centre up by up to 0.4 eV and the anion's p down by up to 0.6 in the five where those were compared, while another choice of orbitals often changes a share by 10 to 60% of itself."}, "notes": ["Our DFT code projects the states on free atoms' orbitals, made orthogonal by Löwdin's method, and our own script averages over energy, so counts and shares are approximate.", "A shell's centre is the mean energy of the middle 80% of its filled states, over all its element's atoms, and its marks are the means around their 10% and 90% points. Its count includes its share of the bonds, so a formally empty shell has one too.", "What a shell has below the lowest energy that is counted, as in the 2s bands of N, O and F, is left out, so its count can be short.", "Energies are from the valence-band top, and states are counted down to −12 eV. A shell may have gaps between its marks, so its centre is a mean and needn't be a level. Weight in a distant band can pull a mark far out, and the centre too.", "The U lowers the filled states of the shell that it acts on and raises the empty ones, so these figures depend on its size.", "The shares of the highest filled and the lowest empty state are means over any states that are degenerate with them. Those within 0.3 eV can differ, since a flatter band nearby can outweigh that state.", "The rest of the states lies in shells that aren't named, such as most elements' outer s, or in no orbital, as between the atoms. Most metals' empty p shells aren't projected on, so their neighbours' counts and shares take in part of that weight.", "The remaining notes are on the crystal's structure and ground state.", "In our tests on five chlorides and bromides, the gap in r²SCAN with a U was up to 1.5 eV too narrow. We have tested no fluoride, whose gap may be several eV too narrow.", "r²SCAN+U can choose the wrong magnetic order, or give one to a crystal that really has none.", "A U can give moments to a compound with one d electron that really has none, as it does the metal SrVO₃, and VO₂, whose ions really pair."], "caution": "The crystal's structure or ground state is in some doubt; see the notes after the results.", "values": {"filled_shells": {"V 3d": {"electrons_per_atom": 2.8, "centre_eV": -4.01, "lower_mark_eV": -6.4, "upper_mark_eV": -0.3}, "O 2p": {"electrons_per_atom": 4.6, "centre_eV": -3.81, "lower_mark_eV": -5.8, "upper_mark_eV": -2.2}, "F 2p": {"electrons_per_atom": 5.6, "centre_eV": -4.68, "lower_mark_eV": -6.5, "upper_mark_eV": -3.0}}, "shares_within_0.3_eV_of_the_valence_band_top_percent": {"V 3d": 79, "F 2p": 15, "O 2p": 5, "the rest": 1}, "shares_within_0.3_eV_of_the_conduction_band_bottom_percent": {"V 3d": 78, "O 2p": 17, "F 2p": 4, "the rest": 2}, "shares_of_the_highest_filled_state_percent": {"V 3d": 76, "F 2p": 17, "O 2p": 5, "the rest": 1}, "shares_of_the_lowest_empty_state_percent": {"V 3d": 81, "O 2p": 14, "F 2p": 3, "the rest": 1}, "other_spins_edge_below_the_valence_band_top_eV": 1.65, "other_spins_edge_above_the_conduction_band_bottom_eV": 0.71, "top_and_bottom_have_opposite_spins": false}, "structure": {"cell": {"a": 5.134, "b": 5.245, "c": 8.846, "alpha": 74.25, "beta": 89.66, "gamma": 60.5}, "sites": [["V", "1a", 0, 0, 0], ["V", "1a", 0.2282, 0.5279, 0.7519], ["V", "1a", 0.4728, 0.9776, 0.4967], ["V", "1a", 0.7546, 0.4784, 0.2655], ["O", "1a", 0.114, 0.2544, 0.3448], ["O", "1a", 0.1276, 0.2231, 0.9213], ["O", "1a", 0.1779, 0.7164, 0.8826], ["O", "1a", 0.3084, 0.7283, 0.6], ["O", "1a", 0.6545, 0.7648, 0.382], ["F", "1a", 0.2604, 0.2341, 0.6365], ["F", "1a", 0.3022, 0.728, 0.1813], ["F", "1a", 0.6243, 0.2568, 0.4342], ["F", "1a", 0.634, 0.218, 0.8379], ["F", "1a", 0.7499, 0.2347, 0.1354], ["F", "1a", 0.7907, 0.7448, 0.0862], ["F", "1a", 0.8054, 0.7314, 0.6788]], "relaxed_in": "r²SCAN+U (U = 1 eV on V)", "starting_structure": "a calculated one from the Materials Project"}, "ground_state": {"method": "r²SCAN+U", "program": "our DFT code", "energy_above_hull_meV_per_atom": 3, "magnetic_order": "ferromagnetic", "kind_of_order_is_decided_in_this_method": false}, "notes_on_the_results": {"notes": ["The remaining notes are on the crystal's structure and ground state.", "The magnetic order is undecided, since the lowest states are too close to rank with confidence.", "The gap depends on the order: in r²SCAN+U and on the same k-points, another state, with opposed spins and no net moment, has a gap that is 0.10 eV wider.", "The electrons with a U may settle in several states, and this is the lowest that a search found in this cell."]}, "run_times": {"this_property": ["Our DFT code, r²SCAN+U single point with density of states (16 atoms, 196 k-points, 1,183-point k-mesh for the density of states, spin-polarised): 3.5 min on 16 vCPUs (AMD EPYC)."]}}